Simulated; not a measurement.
{"series": "Ions by the loss of O from MoO(OH)ₙ, in the gas", "what_changes": "the number of OH ligands, n", "about": "These values are gathered from the members' own records, and the series may have further members that aren't given here. A pair of members is compared in the methods that have both. The methods disagree on it if two put it in opposite orders, each by more than any stated margin, and it's otherwise too close to tell if one is within that margin. Signs are counted likewise. A percentage is null where the mean size is within the margin. Agreement between methods doesn't show that they're right.", "quantities": [{"quantity": "the threshold at 0 K of dissociative attachment, with the electron on what is lost, in eV", "methods_and_checks": ["A threshold is the least energy that an electron has to bring for the parts at rest, with no barrier or resonance calculated, and a negative one means that the step gives out energy. Single points in PySCF, in a triple-zeta basis with diffuse functions (quadruple zeta for CCSD(T)), on ωB97X-D3(BJ) structures, with a shared spin–orbit shift and, unless the value is vertical, zero-point energy. A member may never have been made. Each ion has the lowest form that any start reached. Other isomers weren't searched for, and may lie lower. Thresholds of attachment aren't checked against measurements."], "members": [{"member": "e⁻ + MoO → Mo + O⁻", "ωB97M-V": 3.7, "PBE0-D3(BJ)": 3.68, "r²SCAN-D4": 3.85, "B2GP-PLYP-D3(BJ)": 4.08, "CCSD(T)": 3.94}, {"member": "e⁻ + MoO(OH) → Mo(OH) + O⁻", "note": "ωB97M-V is 0.35 eV from CCSD(T) for this value, so the main value is unsure.", "ωB97M-V": 5.03, "PBE0-D3(BJ)": 5.03, "r²SCAN-D4": 5.19, "B2GP-PLYP-D3(BJ)": 5.47, "CCSD(T)": 5.39}, {"member": "e⁻ + MoO(OH)2 → Mo(OH)2 + O⁻", "note": "The singlet of MoO(OH)2 lies too close to its triplet to be sure of its spin.", "ωB97M-V": 5.16, "PBE0-D3(BJ)": 5.15, "r²SCAN-D4": 5.34, "B2GP-PLYP-D3(BJ)": 5.53, "CCSD(T)": 5.42}], "agreement": {"margin": 0.05, "all methods": {"on_each_member's_sign": {"agree": 3, "disagree": 0}, "on_each_pair's_order": {"agree": 2, "disagree": 0, "too_close_to_tell": 1}}, "PBE0-D3(BJ) against ωB97M-V": {"on_each_member's_sign": {"agree": 3, "disagree": 0}, "on_each_pair's_order": {"agree": 3, "disagree": 0}, "mean_difference": -0.01, "mean_absolute_difference_as_percent_of_the_mean_size": 0.2, "mean_absolute_difference_in_changes_between_members_as_percent_of_their_mean_size": 1.4}, "r²SCAN-D4 against ωB97M-V": {"on_each_member's_sign": {"agree": 3, "disagree": 0}, "on_each_pair's_order": {"agree": 3, "disagree": 0}, "mean_difference": 0.163, "mean_absolute_difference_as_percent_of_the_mean_size": 3.5, "mean_absolute_difference_in_changes_between_members_as_percent_of_their_mean_size": 2.1}, "B2GP-PLYP-D3(BJ) against ωB97M-V": {"on_each_member's_sign": {"agree": 3, "disagree": 0}, "on_each_pair's_order": {"agree": 3, "disagree": 0}, "mean_difference": 0.397, "mean_absolute_difference_as_percent_of_the_mean_size": 8.6, "mean_absolute_difference_in_changes_between_members_as_percent_of_their_mean_size": 4.8}, "CCSD(T) against ωB97M-V": {"on_each_member's_sign": {"agree": 3, "disagree": 0}, "on_each_pair's_order": {"agree": 2, "disagree": 0, "too_close_to_tell": 1}, "mean_difference": 0.287, "mean_absolute_difference_as_percent_of_the_mean_size": 6.2, "mean_absolute_difference_in_changes_between_members_as_percent_of_their_mean_size": 8.2}}}, {"quantity": "the threshold at 0 K of dissociative ionisation, in eV", "methods_and_checks": ["A threshold is the least energy that an electron has to bring for the parts at rest, with no barrier or resonance calculated, and a negative one means that the step gives out energy. Single points in PySCF, in a triple-zeta basis with diffuse functions (quadruple zeta for CCSD(T)), on ωB97X-D3(BJ) structures, with a shared spin–orbit shift and, unless the value is vertical, zero-point energy. A member may never have been made. Each ion has the lowest form that any start reached. Other isomers weren't searched for, and may lie lower. The check that follows covers only the members that are marked as within it. On 16 measured thresholds of dissociative ionisation (of halomethanes, three hydrides and three carbonyls), ωB97M-V is off by a mean of 0.25 eV (2.1%), which passes the limit of 3% that was set beforehand, as do its trends."], "members": [{"member": "e⁻ + MoO → Mo⁺ + O + 2 e⁻", "note": "CCSD(T) is unsure, since its triples move it by 0.78 eV for this value.", "ωB97M-V": 12.08, "PBE0-D3(BJ)": 12.24, "r²SCAN-D4": 12.81, "B2GP-PLYP-D3(BJ)": 12.43, "CCSD(T)": 12.42}, {"member": "e⁻ + MoO(OH) → Mo(OH)⁺ + O + 2 e⁻", "note": "ωB97M-V is 0.46 eV from CCSD(T) for this value, so the main value is unsure. CCSD(T) is unsure, since its triples move it by 0.73 eV for this value.", "ωB97M-V": 13.9, "PBE0-D3(BJ)": 13.97, "r²SCAN-D4": 14.44, "B2GP-PLYP-D3(BJ)": 14.3, "CCSD(T)": 14.36}, {"member": "e⁻ + MoO(OH)2 → Mo(OH)2⁺ + O + 2 e⁻", "note": "The singlet of MoO(OH)2 lies too close to its triplet to be sure of its spin.", "ωB97M-V": 13.69, "PBE0-D3(BJ)": 13.6, "r²SCAN-D4": 13.85, "B2GP-PLYP-D3(BJ)": 13.86, "CCSD(T)": 13.83}], "agreement": {"margin": 0.05, "all methods": {"on_each_member's_sign": {"agree": 3, "disagree": 0}, "on_each_pair's_order": {"agree": 3, "disagree": 0}}, "PBE0-D3(BJ) against ωB97M-V": {"on_each_member's_sign": {"agree": 3, "disagree": 0}, "on_each_pair's_order": {"agree": 3, "disagree": 0}, "mean_difference": 0.0467, "mean_absolute_difference_as_percent_of_the_mean_size": 0.8, "mean_absolute_difference_in_changes_between_members_as_percent_of_their_mean_size": 13.7}, "r²SCAN-D4 against ωB97M-V": {"on_each_member's_sign": {"agree": 3, "disagree": 0}, "on_each_pair's_order": {"agree": 3, "disagree": 0}, "mean_difference": 0.477, "mean_absolute_difference_as_percent_of_the_mean_size": 3.6, "mean_absolute_difference_in_changes_between_members_as_percent_of_their_mean_size": 31.3}, "B2GP-PLYP-D3(BJ) against ωB97M-V": {"on_each_member's_sign": {"agree": 3, "disagree": 0}, "on_each_pair's_order": {"agree": 3, "disagree": 0}, "mean_difference": 0.307, "mean_absolute_difference_as_percent_of_the_mean_size": 2.3, "mean_absolute_difference_in_changes_between_members_as_percent_of_their_mean_size": 12.6}, "CCSD(T) against ωB97M-V": {"on_each_member's_sign": {"agree": 3, "disagree": 0}, "on_each_pair's_order": {"agree": 3, "disagree": 0}, "mean_difference": 0.313, "mean_absolute_difference_as_percent_of_the_mean_size": 2.4, "mean_absolute_difference_in_changes_between_members_as_percent_of_their_mean_size": 17.6}}}, {"quantity": "the threshold at 0 K of dissociative attachment, with the electron on what remains, in eV", "methods_and_checks": ["A threshold is the least energy that an electron has to bring for the parts at rest, with no barrier or resonance calculated, and a negative one means that the step gives out energy. Single points in PySCF, in a triple-zeta basis with diffuse functions (quadruple zeta for CCSD(T)), on ωB97X-D3(BJ) structures, with a shared spin–orbit shift and, unless the value is vertical, zero-point energy. A member may never have been made. Each ion has the lowest form that any start reached. Other isomers weren't searched for, and may lie lower. Thresholds of attachment aren't checked against measurements."], "members": [{"member": "e⁻ + MoO → Mo⁻ + O", "ωB97M-V": 4.55, "PBE0-D3(BJ)": 4.7, "r²SCAN-D4": 5.01, "B2GP-PLYP-D3(BJ)": 4.89, "CCSD(T)": 4.63}, {"member": "e⁻ + MoO(OH) → Mo(OH)⁻ + O", "ωB97M-V": 5.77, "PBE0-D3(BJ)": 5.89, "r²SCAN-D4": 6.19, "B2GP-PLYP-D3(BJ)": 6.2, "CCSD(T)": 5.98}, {"member": "e⁻ + MoO(OH)2 → Mo(OH)2⁻ + O", "note": "The singlet of MoO(OH)2 lies too close to its triplet to be sure of its spin. In the reference determinant of B2GP-PLYP-D3(BJ), Mo(OH)2⁻ is a mixture of spins (⟨S²⟩ is 4.06, against 3.75 for a pure quartet), which makes B2GP-PLYP-D3(BJ) less sure.", "ωB97M-V": 5.79, "PBE0-D3(BJ)": 5.93, "r²SCAN-D4": 6.31, "B2GP-PLYP-D3(BJ)": 6.18, "CCSD(T)": 5.94}], "agreement": {"margin": 0.05, "all methods": {"on_each_member's_sign": {"agree": 3, "disagree": 0}, "on_each_pair's_order": {"agree": 2, "disagree": 0, "too_close_to_tell": 1}}, "PBE0-D3(BJ) against ωB97M-V": {"on_each_member's_sign": {"agree": 3, "disagree": 0}, "on_each_pair's_order": {"agree": 2, "disagree": 0, "too_close_to_tell": 1}, "mean_difference": 0.137, "mean_absolute_difference_as_percent_of_the_mean_size": 2.5, "mean_absolute_difference_in_changes_between_members_as_percent_of_their_mean_size": 2.4}, "r²SCAN-D4 against ωB97M-V": {"on_each_member's_sign": {"agree": 3, "disagree": 0}, "on_each_pair's_order": {"agree": 2, "disagree": 0, "too_close_to_tell": 1}, "mean_difference": 0.467, "mean_absolute_difference_as_percent_of_the_mean_size": 8.7, "mean_absolute_difference_in_changes_between_members_as_percent_of_their_mean_size": 8.1}, "B2GP-PLYP-D3(BJ) against ωB97M-V": {"on_each_member's_sign": {"agree": 3, "disagree": 0}, "on_each_pair's_order": {"agree": 2, "disagree": 0, "too_close_to_tell": 1}, "mean_difference": 0.387, "mean_absolute_difference_as_percent_of_the_mean_size": 7.2, "mean_absolute_difference_in_changes_between_members_as_percent_of_their_mean_size": 7.3}, "CCSD(T) against ωB97M-V": {"on_each_member's_sign": {"agree": 3, "disagree": 0}, "on_each_pair's_order": {"agree": 2, "disagree": 0, "too_close_to_tell": 1}, "mean_difference": 0.147, "mean_absolute_difference_as_percent_of_the_mean_size": 2.7, "mean_absolute_difference_in_changes_between_members_as_percent_of_their_mean_size": 10.5}}}]}